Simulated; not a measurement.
{"title": "HCl turning OH into H₂O, on bare amorphous InGaZnO₄ (after 1 HCl), with its Cl going to Zn", "sort": "an anion's removal by an acid", "process": "chemical etching, by neutral molecules or atoms in a vacuum, with no ions, light or solvent", "equation": "*Zn + *OH + HCl(g) → *Zn–Cl + H₂O(g)", "notation": "A star marks an atom that is bound to the rest of the solid, a dot a dangling bond, and (g) one molecule or atom in the gas. A cation is written with every halogen that touches it, shared ones included, and without its other anions, so that isn't its valence.", "surface": "bare amorphous InGaZnO₄. The surface had already been through *Zn + *O + HCl(g) → *Zn–Cl + *O–H. Each earlier step gave the lowest such product that a search found, whatever its barrier.", "molecules": ["HCl, hydrogen chloride"], "series": [{"series": "A molecule parts over two of the surface's atoms (the etchant: HCl; the proton's relay: none; the earlier steps: 1 × HCl on one anion; the atoms to which its halves are drawn: a cation and OH)", "what_changes": "the surface and its site", "here": "bare amorphous InGaZnO₄; Zn and OH"}, {"series": "A molecule parts over two of the surface's atoms (the etchant: HX; the proton's relay: none; the surface: bare amorphous InGaZnO₄; the earlier steps: 1 × HX on one O; the atoms to which its halves are drawn: Zn and OH)", "what_changes": "the halogen X", "here": "Cl"}], "method": {"slab": "The slab was cut from a glass that the learned potential PET-MAD-S 1.6 quenched from the melt, and that r²SCAN+rVV10 relaxed to zero stress. Its lower part is held, and carries three split water molecules. That potential placed the water, and annealed the slab, and r²SCAN+rVV10 then chose among several forms. For this record DFT relaxed all but the 49 held atoms of the slab's 95 (Ga₁₂In₁₂Zn₁₂H₇O₅₁Cl), in a periodic cell of 10.83 by 10.76 Å at 88° (1.16 nm²) that is 25 Å high.", "dft": "Plane-wave PAW DFT in our DFT code, with a cutoff of 540 eV (around which the plane waves fade out), the Γ point alone, Gaussian smearing of 0.01 eV and a dipole correction. Each gas is one molecule in a box, at the same cutoff. Structures were converged on r²SCAN+rVV10's own forces, to 0.03 eV/Å unless a doubt says otherwise, by our optimiser, in which a learned potential only chooses the next point. Each energy is then a single point with a search for lower electronic states, magnetic ones included. The values in HSE06-D3(BJ), rev-vdW-DF2, RPBE and ωB97M-V are such single points on r²SCAN+rVV10's structures, and not those methods' own minima or saddles. RPBE has no dispersion term, so can put a state that dispersion binds, as it does a large adsorbed molecule, far too high. VASP 6.6.1 repeated r²SCAN+rVV10's single points, with its own PAW datasets and a cutoff of 600 eV.", "search": "Paths were searched with the potential PET-MAD (PET-MAD-S 1.6, learned from r²SCAN without spin), with D3(BJ) added. From 1 choice of reacting atoms it relaxed 240 poses with the bonds half made, tried to climb from 0 of them to saddles, and drove the bonds from 78 other starts, and found 0 paths. A path, or another reaction altogether, may exist. Beside those counts, a second search from 20 new starts, with another learned potential, offered DFT no further path. The lowest product was also sought by a second search, from new starts. DFT also relaxed another form of the surface before the step, which another step's search on this surface had reached.", "zero_point_terms": "They are harmonic, from the vibrations of 16 atoms at and around the reacting bonds, with all the others held."}, "known_errors": ["This sort of step hasn't been checked against measurements. Where 17 saddles from the same search were set against experiments, mostly for small molecules on silicon and metals, r²SCAN+rVV10's energy from the gas was off by 0.38 eV on average (70% of their mean size), and too low in 16.", "In a random 44 steps with a whole barrier, a harder search from another seed moved that by a mean 0.04 eV (3%), and lowered no highest saddle by over 0.05 eV, but in two it found only a barrier 0.3 or 0.5 eV (5 or 48%) higher. Of eight with a partial or stray path, it lowered one by 1.05 eV (75% of those barriers' mean). Of 11 with no barrier, it gave a saddle in one. ", "Energies are electronic ones, extrapolated to no smearing, with no zero-point, thermal or entropy terms and no spin–orbit coupling. They hold for this slab and coverage, and the slab's size wasn't varied for this case.", "A surface that earlier steps prepared may not be in its lowest form. "], "doubts": ["This is one patch of 1.2 nm² of one glass, whose sites differ from each other and from other patches'."], "reacting_bonds": {"mechanism_searched": "The molecule's Cl goes to Zn. Its H goes to OH, which leaves as H₂O.", "where_the_product's_search_began": "over two bonded atoms", "bonds_to_form": ["Zn62–Cl96", "O74–H97"], "bonds_to_break": ["Cl96–H97"], "bonds_free_to_break_or_stay": ["O74–Zn62", "O74–In64", "O74–Ga70"]}, "outcome": "No path for this step was found, so the barrier is unknown. The search ended thus: “The search with the potential found no path.” The product is the lowest that a separate search with the potential found, relaxed by DFT.", "values": [{"quantity": "barrier", "definition": "No path was found.", "eV": null}, {"quantity": "reaction energy"}, {"quantity": "reaction energy, from a lower form of the surface"}], "states": {"about": "All of these are r²SCAN+rVV10's, unless a key names another method. An atom's number is its place in the cell, and a bonded neighbour is any atom within about 1.3 times the sum of the covalent radii, which at a saddle can be a mere contact. Stiff vibrations are the harmonic ones above 1300 cm⁻¹, of the atoms around the reacting bonds alone. A slab's gap and edges are those of the whole thin slab at its k-points, surface states and underside included, so they aren't the material's own. Where a molecule has no bound empty level, its LUMO is a state of its box. The dipole is the whole cell's, and is positive where its positive end is on top.", "in_order": [{"state": "the surface before the step", "is": "a minimum", "lengths_Å": {"O74–Zn62": 2.04, "O74–In64": 2.48, "O74–Ga70": 1.92}, "stiff_vibrations_per_cm": [2809], "bonded_neighbours_Å": {"Zn62": "O71 1.95, O80 2.02, O74 2.04, Cl94 2.27", "In64": "O68 2.09, O50 2.11, O52 2.12, O56 2.13, O74 2.48", "Ga70": "O77 1.79, O79 1.82, O56 1.88, O74 1.92", "O74": "H95 1.01, Ga70 1.92, Zn62 2.04, In64 2.48"}, "bader_charges_e": {"Zn62": 1.29, "In64": 1.92, "Ga70": 1.97, "O74": -1.31}, "gap_eV": {"r²SCAN+rVV10": 1.75, "HSE06-D3(BJ)": 2.89}, "band_edges_from_the_vacuum_eV": {"r²SCAN+rVV10": {"highest_filled": -7.17, "lowest_empty": -5.41}, "HSE06-D3(BJ)": {"highest_filled": -8.03, "lowest_empty": -5.14}}, "dipole_e_Å": -1.28}, {"state": "the arriving gas", "is": "a molecule of HCl", "lengths_Å": {"Cl96–H97": 1.28}, "stiff_vibrations_per_cm": [2974], "bonded_neighbours_Å": {"Cl96": "H97 1.28", "H97": "Cl96 1.28"}, "bader_charges_e": {"Cl96": -0.29, "H97": 0.29}, "homo_lumo_gap_eV": {"r²SCAN+rVV10": 7.77, "HSE06-D3(BJ)": 8.29}}, {"state": "the surface after the step", "is": "a minimum", "lengths_Å": {"Zn62–Cl96": 2.36}, "bonded_neighbours_Å": {"Zn62": "O71 1.95, O80 1.98, Cl94 2.29, Cl96 2.36", "In64": "O68 2.06, O50 2.09, O56 2.12, O52 2.13", "Ga70": "O77 1.79, O79 1.81, O56 1.89, Cl96 2.27", "Cl96": "Ga70 2.27, Zn62 2.36"}, "bader_charges_e": {"Zn62": 1.25, "In64": 1.9, "Ga70": 1.92, "Cl96": -0.61}, "gap_eV": {"r²SCAN+rVV10": 1.7, "HSE06-D3(BJ)": 2.75}, "band_edges_from_the_vacuum_eV": {"r²SCAN+rVV10": {"highest_filled": -7.48, "lowest_empty": -5.77}, "HSE06-D3(BJ)": {"highest_filled": -8.29, "lowest_empty": -5.54}}, "dipole_e_Å": -1.52, "other_bonds_since_the_reactants": "Ga70–Cl96 formed"}, {"state": "the leaving gas", "is": "a molecule of H₂O", "lengths_Å": {"O74–H97": 0.96}, "stiff_vibrations_per_cm": [1642, 3810, 3911], "bonded_neighbours_Å": {"O74": "H97 0.96, H95 0.96", "H97": "O74 0.96"}, "bader_charges_e": {"O74": -1.13, "H97": 0.57}, "homo_lumo_gap_eV": {"r²SCAN+rVV10": 7.22, "HSE06-D3(BJ)": 7.97}}]}, "structures": {"about": "Positions in Å of the reacting groups and the atoms that hold them, with the vacuum along +z. The minima and saddles are r²SCAN+rVV10's. The slab is periodic in its plane, so two bonded atoms may be printed a cell apart.", "the surface before the step": "O50 12.32 2.47 12.41; O52 9.92 0.29 12.50; O56 9.00 3.37 13.38; Zn62 9.10 0.06 15.87; In64 10.61 2.00 13.56; O68 12.02 1.49 15.02; Ga70 8.17 3.51 15.06; O71 7.27 -0.05 15.21; O74 9.30 2.08 15.67; O77 6.49 2.91 14.94; O79 8.80 5.07 15.77; O80 10.35 -1.11 14.79; Cl94 10.21 -0.69 17.71; H95 9.96 2.51 16.31", "the surface after the step": "O50 12.34 2.47 12.40; O52 9.93 0.31 12.51; O56 8.99 3.37 13.49; Zn62 9.02 -0.15 15.92; In64 10.64 2.03 13.53; O68 11.90 1.56 15.09; Ga70 8.07 3.70 15.11; O71 7.22 -0.05 15.18; O77 6.44 3.01 14.89; O79 8.82 5.19 15.81; O80 10.34 -1.10 14.80; Cl94 10.18 -0.79 17.78; Cl96 9.14 2.16 16.38"}, "run_times": ["search for the lowest product with the learned potential PET-MAD and D3(BJ), 2 runs (95 to 97 atoms): 155 to 450 s each on 16 vCPUs (AMD EPYC, Intel Xeon).", "r²SCAN+rVV10 relaxation in our DFT code, with the learned potential PET-MAD choosing the steps, 8 runs (93 to 95 atoms): 34 to 535 s each on 16 vCPUs (AMD EPYC, Intel Xeon).", "r²SCAN+rVV10 single point in our DFT code, with a search for lower electronic states, 8 runs (93 to 95 atoms): 42 to 89 s each on 16 vCPUs (AMD EPYC, Intel Xeon, Intel Xeon 6975P-C).", "r²SCAN+rVV10 relaxation of a molecule in our DFT code, with the learned potential PET-MAD choosing the steps, 2 runs (2 to 3 atoms): 11 to 17 s each on 8 vCPUs (AMD EPYC).", "r²SCAN+rVV10 single point of a molecule in our DFT code, with a search for lower electronic states, 2 runs (2 to 3 atoms): 12 to 15 s each on 8 vCPUs (AMD EPYC).", "relaxations with the learned potential PET-MAD and D3(BJ), 2 runs (94 to 95 atoms): 122 to 238 s each on 8 vCPUs (AMD EPYC).", "search for the step's paths with the learned potential PET-MAD and D3(BJ), 2 runs (97 atoms): 3,346 to 5,429 s each on 16 vCPUs (AMD EPYC, Intel Xeon).", "starts for a second search with the learned potential PET-MAD and D3(BJ), 2 runs (97 atoms): 174 to 295 s each on 8 vCPUs (AMD EPYC).", "searches for saddles and their ends with a learned potential, and not DFT, 2 runs (97 atoms): 242 to 335 s each on one shared H100.", "first guesses at the step's saddles with the learned potential PET-MAD and D3(BJ) (97 atoms): 348 s on 16 vCPUs (AMD EPYC).", "relaxations with a learned potential, and not DFT (94 atoms): 22 s on one shared H100.", "checks of the proposed structures with the learned potential PET-MAD and D3(BJ) (97 atoms): 23 s on 8 vCPUs (Intel Xeon).", "rev-vdW-DF2 single point of a molecule in our DFT code, with a search for lower electronic states, 2 runs (2 to 3 atoms): 11 to 12 s each on 8 vCPUs (AMD EPYC).", "RPBE single point of a molecule in our DFT code, with a search for lower electronic states, 2 runs (2 to 3 atoms): 6 s each on 8 vCPUs (AMD EPYC).", "HSE06-D3(BJ) single point of a molecule in our DFT code, with a search for lower electronic states, 2 runs (2 to 3 atoms): 11 to 14 s each on 8 vCPUs (AMD EPYC).", "ωB97M-V single point of a molecule in our DFT code, with a search for lower electronic states, 2 runs (2 to 3 atoms): 33 to 35 s each on 8 vCPUs (AMD EPYC).", "rev-vdW-DF2 single point in our DFT code, with a search for lower electronic states, 3 runs (94 to 95 atoms): 30 to 76 s each on 16 vCPUs (AMD EPYC, Intel Xeon).", "RPBE single point in our DFT code, with a search for lower electronic states, 3 runs (94 to 95 atoms): 26 to 35 s each on 16 vCPUs (AMD EPYC, Intel Xeon).", "HSE06-D3(BJ) single point in our DFT code, with a search for lower electronic states, 2 runs (94 to 95 atoms): 12 to 16 s each on one H200.", "ωB97M-V single point in our DFT code, with a search for lower electronic states, 2 runs (94 to 95 atoms): 20 to 22 s each on one H200.", "r²SCAN+rVV10 force constants by finite differences in our DFT code, 2 runs (94 to 95 atoms): 533 to 690 s each on 16 vCPUs (AMD EPYC, Intel Xeon).", "r²SCAN+rVV10 force constants by finite differences in our DFT code, 2 runs (2 to 3 atoms): 27 to 38 s each on 8 vCPUs (AMD EPYC).", "HSE06-D3(BJ) single point in our DFT code, with a search for lower electronic states (95 atoms): 16 s on one H100.", "ωB97M-V single point in our DFT code, with a search for lower electronic states (95 atoms): 26 s on one H100."]}